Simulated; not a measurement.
{"material": "amorphous Zr₀.₆Al₀.₄O₁.₁N₀.₄₇ on 4H-SiC", "family": "amorphous insulators on GaN and silicon carbide", "design": {"channel": "4H-SiC", "host": "Zr", "guest": "Al", "share": 0.4, "nitrogen": 0.3}, "what": "one cell of amorphous Zr₀.₆Al₀.₄O₁.₁N₀.₄₇", "formula": "Al17Zr26N21O46", "method": "Quenched from the melt with the learned potential PET-MAD, which also gave the vibrations, and relaxed with its cell in r²SCAN (our DFT code). The gap with vibrations is from one snapshot, so its difference from the gap at rest is noisy. A gap is at Γ. It passes over one filled level for every 20 anions, and up to as many empty ones that are spread over fewer than ten atoms. The optical permittivity is from r²SCAN in VASP.", "check_against_measurements": {"summary": "Barriers for holes were compared with 18 photoemission values from three groups, mostly of simple oxides on GaN. A change of insulator within one group's values was 0.63 eV off, against 1.03 eV for predicting no change, but among the metal oxides alone it was hardly better than predicting no change. Barriers for electrons failed the same check (1.6 eV off, no better than no change), and oxynitrides, the interface's own dipole and the other properties are unchecked.", "properties": {"barrier for holes": {"bar": "missed, with an error in a change of 0.63 eV, where 0.5 was allowed and predicting no change gives 1.03", "least_change_taken_as_resolved": "0.65 eV"}}, "failed": {"barrier for electrons": "an error in a change of 1.63 eV, against a bar of 0.50 and 1.60 for predicting no change"}}, "known_limit": "Against 12 measured cases on GaN and SiC, ten of this method's conduction edges were within about 0.8 eV, as often high as low. MgO's was about 3 eV too low, and that of an oxide of Al and Ti 1.5 eV too high. So a change in the barrier for electrons between insulators was no better than predicting none.", "caveats": ["By our own rule, a cell is partly crystallised if its cations' strongest Bragg peak is over half a perfect crystal's. Glassy ones have 0.15 to 0.4 of it, and some lie between.", "The hybrid's gaps of these glasses can miss those of real films by about 2 eV either way. Silica's is 9.9 eV against a measured 8.9 (Afanas'ev and Stesmans, 2000), and MgO's barriers on GaN are 2.3 eV for holes and 0.1 for electrons, against a measured 1.2 and 2.8 (Supardan and colleagues, 2019)."], "quench_ps": 14.1, "partly_crystallised": false, "density_g_cm3": 4.653, "optical_permittivity_zz": 4.779, "gap_ev": {"r2scan": 3.291, "hse06": 4.129, "dielectric_dependent_pbe0": 4.551, "dielectric_dependent_pbe0_with_vibrations": 4.314}, "cations": {"Al": {"anions_around": 4.471, "median_bond_angstrom": 1.851}, "Zr": {"anions_around": 6.038, "median_bond_angstrom": 2.131}}, "largest_force_left_ev_angstrom": 0.059, "structure_from_learned_potential": {"lattice_angstrom": [[11.124, 0.0, 0.0], [0.0, 11.124, 0.0], [0.0, 0.0, 11.124]], "sites_fractional": [["Al", 0.7244, 0.9618, 0.7154], ["O", 0.7566, 0.8626, 0.972], ["O", 0.3514, 0.7963, 0.6682], ["Zr", 0.5533, 0.6884, 0.293], ["N", 0.1206, 0.1532, 0.4414], ["Zr", 0.3505, 0.3127, 0.2415], ["O", 0.872, 0.2853, 0.4535], ["O", 0.9737, 0.8278, 0.318], ["Zr", 0.0202, 0.9305, 0.8908], ["N", 0.2522, 0.2457, 0.0888], ["O", 0.1264, 0.697, 0.1337], ["O", 0.1713, 0.6683, 0.375], ["O", 0.322, 0.3535, 0.5851], ["Zr", 0.0522, 0.3428, 0.7368], ["N", 0.845, 0.0352, 0.2808], ["Zr", 0.6626, 0.7049, 0.5789], ["Zr", 0.601, 0.3629, 0.0539], ["Zr", 0.0233, 0.0181, 0.3509], ["Zr", 0.0575, 0.5973, 0.5056], ["O", 0.9742, 0.8886, 0.0685], ["Zr", 0.7962, 0.4668, 0.4732], ["O", 0.5249, 0.0144, 0.4194], ["O", 0.146, 0.9176, 0.7402], ["Zr", 0.3393, 0.4601, 0.9376], ["O", 0.6798, 0.1679, 0.3965], ["Zr", 0.631, 0.4827, 0.7548], ["N", 0.7845, 0.5659, 0.6461], ["Al", 0.4889, 0.366, 0.5603], ["O", 0.0617, 0.5277, 0.7983], ["Zr", 0.0553, 0.6065, 0.9813], ["N", 0.7641, 0.1912, 0.0858], ["N", 0.3924, 0.5945, 0.3177], ["Zr", 0.8116, 0.9957, 0.0895], ["Zr", 0.7286, 0.6927, 0.9968], ["Zr", 0.4748, 0.7414, 0.8078], ["N", 0.912, 0.5776, 0.3742], ["Al", 0.3254, 0.2317, 0.698], ["Al", 0.5459, 0.1094, 0.0954], ["O", 0.4798, 0.3205, 0.4083], ["O", 0.3647, 0.1451, 0.3177], ["N", 0.6816, 0.112, 0.7725], ["O", 0.5438, 0.2281, 0.2016], ["Al", 0.2965, 0.1123, 0.0004], ["N", 0.8789, 0.601, 0.912], ["N", 0.3646, 0.1307, 0.848], ["Zr", 0.8089, 0.2015, 0.8796], ["Al", 0.1515, 0.0695, 0.5781], ["O", 0.9776, 0.3344, 0.9393], ["O", 0.6224, 0.9763, 0.1255], ["O", 0.1888, 0.4896, 0.0481], ["Al", 0.8455, 0.7351, 0.3334], ["Al", 0.509, 0.8625, 0.0891], ["O", 0.6665, 0.596, 0.4192], ["Al", 0.9175, 0.6055, 0.746], ["O", 0.558, 0.2014, 0.9678], ["N", 0.0084, 0.7108, 0.6461], ["Al", 0.856, 0.4473, 0.977], ["N", 0.1544, 0.96, 0.2355], ["N", 0.3229, 0.6137, 0.8388], ["N", 0.1835, 0.4005, 0.28], ["N", 0.2293, 0.5999, 0.5962], ["Zr", 0.3256, 0.9711, 0.2842], ["Zr", 0.8008, 0.228, 0.2627], ["O", 0.6635, 0.3585, 0.5789], ["O", 0.5123, 0.7589, 0.4697], ["O", 0.8773, 0.9077, 0.7456], ["Zr", 0.0916, 0.328, 0.1089], ["O", 0.9094, 0.0649, 0.942], ["Zr", 0.2316, 0.5762, 0.2343], ["Al", 0.8423, 0.5272, 0.2148], ["N", 0.3167, 0.0618, 0.6219], ["O", 0.9584, 0.4811, 0.1123], ["O", 0.0333, 0.96, 0.533], ["O", 0.4342, 0.8345, 0.228], ["O", 0.8122, 0.8037, 0.506], ["Zr", 0.1882, 0.7228, 0.7355], ["O", 0.7596, 0.4076, 0.2856], ["Al", 0.2442, 0.0383, 0.7845], ["Al", 0.9365, 0.8545, 0.6048], ["O", 0.5146, 0.4263, 0.9021], ["Al", 0.0639, 0.8311, 0.1861], ["N", 0.6289, 0.6467, 0.8361], ["Al", 0.3237, 0.4911, 0.677], ["O", 0.4014, 0.0334, 0.0973], ["O", 0.7724, 0.0232, 0.5662], ["N", 0.5952, 0.8624, 0.6734], ["O", 0.6987, 0.816, 0.3141], ["Zr", 0.0615, 0.3138, 0.411], ["O", 0.7302, 0.4932, 0.0779], ["O", 0.7361, 0.3728, 0.891], ["Zr", 0.437, 0.9331, 0.5681], ["O", 0.5779, 0.7116, 0.1089], ["O", 0.433, 0.4275, 0.1165], ["O", 0.8206, 0.6803, 0.1779], ["N", 0.035, 0.4222, 0.5664], ["Zr", 0.7666, 0.2066, 0.5942], ["O", 0.1469, 0.1748, 0.713], ["N", 0.4894, 0.5247, 0.6382], ["Al", 0.5218, 0.1745, 0.3647], ["O", 0.4614, 0.8511, 0.9405], ["O", 0.4915, 0.2599, 0.6925], ["Al", 0.5251, 0.1628, 0.8153], ["O", 0.1718, 0.0284, 0.9367], ["O", 0.3081, 0.8732, 0.4426], ["N", 0.8924, 0.2513, 0.7166], ["Zr", 0.3351, 0.6884, 0.4728], ["O", 0.2643, 0.3736, 0.7949], ["O", 0.9883, 0.2476, 0.2408], ["Zr", 0.7127, 0.973, 0.4006], ["O", 0.0901, 0.7582, 0.8956]]}, "structure_after_r2scan": {"lattice_angstrom": [[11.031, -0.101, -0.164], [-0.101, 11.369, 0.125], [-0.164, 0.125, 10.99]], "sites_fractional": [["Al", 0.7272, 0.9654, 0.7198], ["O", 0.7508, 0.8606, 0.9735], ["O", 0.3534, 0.794, 0.6661], ["Zr", 0.5505, 0.6923, 0.2904], ["N", 0.1165, 0.1499, 0.4398], ["Zr", 0.3479, 0.3097, 0.244], ["O", 0.8699, 0.2956, 0.4541], ["O", 0.9733, 0.824, 0.3198], ["Zr", 0.0213, 0.9296, 0.8934], ["N", 0.2452, 0.2477, 0.0906], ["O", 0.1234, 0.6968, 0.1369], ["O", 0.1676, 0.6621, 0.3782], ["O", 0.3151, 0.3395, 0.5725], ["Zr", 0.0559, 0.3428, 0.7406], ["N", 0.8464, 0.0363, 0.2855], ["Zr", 0.6627, 0.7086, 0.5888], ["Zr", 0.6003, 0.365, 0.058], ["Zr", 0.0272, 0.012, 0.351], ["Zr", 0.0543, 0.5929, 0.5097], ["O", 0.9731, 0.8875, 0.0705], ["Zr", 0.7793, 0.4698, 0.4695], ["O", 0.526, 0.0104, 0.4159], ["O", 0.1509, 0.9142, 0.7457], ["Zr", 0.3398, 0.4724, 0.9371], ["O", 0.6828, 0.1621, 0.4021], ["Zr", 0.6264, 0.481, 0.7523], ["N", 0.7838, 0.5623, 0.6423], ["Al", 0.488, 0.3577, 0.5581], ["O", 0.059, 0.5271, 0.8013], ["Zr", 0.0563, 0.608, 0.9822], ["N", 0.7697, 0.1844, 0.0849], ["N", 0.3897, 0.6018, 0.3186], ["Zr", 0.8128, 0.9956, 0.0904], ["Zr", 0.7301, 0.6921, 0.9908], ["Zr", 0.4754, 0.7509, 0.8122], ["N", 0.9061, 0.5752, 0.3743], ["Al", 0.3221, 0.2254, 0.6961], ["Al", 0.5487, 0.1116, 0.0936], ["O", 0.4839, 0.3139, 0.406], ["O", 0.3647, 0.1424, 0.3185], ["N", 0.6812, 0.1131, 0.7729], ["O", 0.5531, 0.2227, 0.2037], ["Al", 0.2926, 0.1215, 0.0021], ["N", 0.8772, 0.6027, 0.9091], ["N", 0.3636, 0.1367, 0.8503], ["Zr", 0.8115, 0.2032, 0.8833], ["Al", 0.1519, 0.0695, 0.5803], ["O", 0.974, 0.3371, 0.9432], ["O", 0.6239, 0.9799, 0.1212], ["O", 0.1892, 0.4909, 0.0498], ["Al", 0.8446, 0.7306, 0.3268], ["Al", 0.5196, 0.861, 0.084], ["O", 0.6605, 0.5975, 0.4162], ["Al", 0.917, 0.6042, 0.745], ["O", 0.5597, 0.2095, 0.9679], ["N", 0.0086, 0.7091, 0.6459], ["Al", 0.8541, 0.4499, 0.9733], ["N", 0.1568, 0.9572, 0.2351], ["N", 0.3225, 0.6344, 0.8627], ["N", 0.1861, 0.3968, 0.2833], ["N", 0.2302, 0.6015, 0.6026], ["Zr", 0.3325, 0.9717, 0.2757], ["Zr", 0.7974, 0.2265, 0.2644], ["O", 0.6635, 0.3545, 0.5824], ["O", 0.5154, 0.7574, 0.4727], ["O", 0.8801, 0.9042, 0.7489], ["Zr", 0.0873, 0.3311, 0.1099], ["O", 0.907, 0.0606, 0.9385], ["Zr", 0.2268, 0.5732, 0.238], ["Al", 0.8392, 0.525, 0.2118], ["N", 0.3183, 0.056, 0.625], ["O", 0.9577, 0.4835, 0.1128], ["O", 0.0358, 0.9569, 0.536], ["O", 0.4421, 0.839, 0.2219], ["O", 0.8064, 0.8079, 0.515], ["Zr", 0.1898, 0.7231, 0.7409], ["O", 0.7499, 0.404, 0.2752], ["Al", 0.2515, 0.0321, 0.7896], ["Al", 0.9389, 0.8526, 0.6093], ["O", 0.5157, 0.4381, 0.9056], ["Al", 0.0651, 0.8281, 0.1893], ["N", 0.6301, 0.6533, 0.8156], ["Al", 0.3153, 0.4741, 0.6545], ["O", 0.4002, 0.0445, 0.0987], ["O", 0.7774, 0.0254, 0.5709], ["N", 0.5964, 0.8672, 0.6738], ["O", 0.704, 0.8163, 0.3101], ["Zr", 0.0632, 0.3111, 0.4153], ["O", 0.7291, 0.4965, 0.0693], ["O", 0.7358, 0.3716, 0.8872], ["Zr", 0.4371, 0.9337, 0.5679], ["O", 0.5759, 0.7108, 0.1007], ["O", 0.4363, 0.423, 0.1202], ["O", 0.8195, 0.6767, 0.1728], ["N", 0.0474, 0.419, 0.5698], ["Zr", 0.7703, 0.2055, 0.5923], ["O", 0.1516, 0.1775, 0.7083], ["N", 0.4819, 0.5103, 0.6321], ["Al", 0.5242, 0.1705, 0.3639], ["O", 0.4655, 0.8681, 0.9348], ["O", 0.4881, 0.2596, 0.6927], ["Al", 0.526, 0.1643, 0.8166], ["O", 0.1723, 0.0305, 0.9378], ["O", 0.3116, 0.8703, 0.4374], ["N", 0.8977, 0.2484, 0.7187], ["Zr", 0.3344, 0.6914, 0.4757], ["O", 0.2665, 0.3853, 0.789], ["O", 0.9829, 0.2575, 0.2429], ["Zr", 0.7154, 0.9678, 0.4052], ["O", 0.0844, 0.7587, 0.8958]]}, "run_times": ["r²SCAN and HSE06 on the channel's crystal in our DFT code (8 atoms): 8 s on 16 vCPUs (Intel Xeon).", "melt, quench and vibrations of the glass with PET-MAD, 6 runs (110 atoms): 2,442 to 2,514 s each on 4 vCPUs (AMD EPYC).", "r²SCAN relaxation of the glass in our DFT code, 6 runs (110 atoms): 165 to 437 s each on 16 vCPUs (AMD EPYC).", "levels of the glass in our DFT code, once with HSE06 and twice with dielectric-dependent PBE0, 6 runs (110 atoms): 210 to 384 s each on 16 vCPUs (AMD EPYC, Intel Xeon).", "melt and quench of the insulator on the channel with PET-MAD, 10 runs (281 atoms): 1,113 to 1,869 s each on 16 vCPUs (AMD EPYC).", "r²SCAN relaxation of the stack in our DFT code, 10 runs (377 atoms): 162 to 458 s each on 16 vCPUs (Intel Xeon)."]}